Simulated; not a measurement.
{"formula": "NaAu(IO3)4", "space_group": "P1", "property": "point defect", "of": {"defect": "Cl on O's site", "site": ["O", "1a", 0.8456, 0.3395, 0.5509]}, "method": {"name": "r²SCAN supercell at one k-point, searched from several starting structures in PBEsol, corrected for its size, and set against HSE06's band edges", "program": "VASP 6.6.1, with our DFT code for the band edges and the permittivity, and pydefect 0.10.1 for the correction"}, "notes": ["Only the nearest neighbours are listed, so longer bonds may be left out.", "The remaining notes are on the crystal's structure and ground state.", "A real form can lie above another if it is made at high pressure or temperature. DFT can also misrank two forms, as r²SCAN puts rutile above anatase, and hcp Co above bcc.", "In our tests on compounds of Rh, Ir, Pd, Pt or Au with oxygen or a halogen, the gap in r²SCAN was typically 30 to 50% narrower than HSE06's, which may itself be too wide."], "caution": "Some of these results are doubtful; see the notes after them.", "values": {"stable_charges": null, "transition_levels": null, "formation_energy_with_fermi_level_at_valence_band_top_eV": null, "formation_energy_with_fermi_level_in_mid_gap_eV": null}, "structure": {"cell": {"a": 5.56, "b": 7.022, "c": 8.223, "alpha": 106.17, "beta": 95.71, "gamma": 110.17}, "sites": [["Na", "1a", -0.0083, -0.007, 0.0094], ["Au", "1a", 0.2297, 0.0044, 0.464], ["I", "1a", 0.3263, 0.6311, 0.1607], ["I", "1a", 0.331, 0.7065, 0.6967], ["I", "1a", 0.6397, 0.3518, 0.8476], ["I", "1a", 0.708, 0.3058, 0.3309], ["O", "1a", 0.0369, 0.382, 0.0881], ["O", "1a", 0.089, 0.7833, 0.5749], ["O", "1a", 0.1112, 0.7863, 0.2296], ["O", "1a", 0.1803, 0.7228, 0.8811], ["O", "1a", 0.3134, 0.233, 0.691], ["O", "1a", 0.3508, 0.2209, 0.3452], ["O", "1a", 0.4657, 0.6452, 0.3725], ["O", "1a", 0.4893, 0.3127, 0.0283], ["O", "1a", 0.6051, 0.9645, 0.7715], ["O", "1a", 0.6492, 0.6214, 0.8821], ["O", "1a", 0.7081, 0.046, 0.221], ["O", "1a", 0.8456, 0.3395, 0.5509]], "relaxed_in": "r²SCAN", "starting_structure": "a measured one from the Crystallography Open Database"}, "ground_state": {"method": "r²SCAN", "program": "our DFT code", "energy_above_hull_meV_per_atom": 7, "magnetic_order": "none"}, "notes_on_the_results": {"notes": ["Charges from +1 to −3 were calculated, in a supercell of 72 atoms whose images lie 10.4 Å apart. There, at one mean-value k-point, away from Γ, VASP relaxed 21 defect structures with PBEsol, and then, with r²SCAN, the best at each charge that the defect held. A relaxation stops, often at its first step in the second functional, once it is predicted to gain under 4 meV more in the first or 8 meV in the second, and that gain is counted. One that runs out of steps may have up to 50 meV left. The size correction (after Kumagai and Oba) uses a static permittivity of 7.1 to 10.3 by axis. Of three sites it is on the one that is lowest at a charge of +1, by 0.46 and 0.59 eV in PBEsol. Its other charges were started only there, and on another site its levels may differ. Of the twelve sites that O has, only three were calculated.", "The band edges are HSE06's, by our DFT code, 3.6 eV apart. Aligned by the mean electrostatic potential, HSE06's valence-band top lies 0.65 eV below r²SCAN's, and its conduction-band bottom 0.41 eV above r²SCAN's, whose gap is 2.53 eV with the supercell's settings. These values leave out spin–orbit coupling, which hardly changes the ground state's gap. Unless it is said below, a deep level stays put while those edges move, so its depth changes by that edge's shift.", "The defect's levels aren't settled, since at a charge of −3 the whole cell rearranged. Started from the same rearrangement, the perfect supercell gains nothing that matters in PBEsol, so the rearrangement is the defect's own, and reaches too far for this cell.", "The study goes on without counting those runs of the defect, so none of the numbers below is settled. As the Fermi level rises through the gap, the defect's charge goes from +1 to 0, then −2. (+1/0) lies 2.56 eV above the valence-band top and 1.03 eV below the conduction-band bottom. (0/−2) lies 3.29 eV above the valence-band top and 0.31 eV below the conduction-band bottom. It takes more than one electron at once (negative U), and there the charge −1 lies 0.10 eV higher. A missing state could only deepen the donor level.", "At a charge of +1, it has 3 I at 2.55 to 3.08 Å and 2 O at 2.93 to 2.98 Å, where O had 3 I at 1.81 to 2.86 Å and 1 O at 2.75 Å, and lies 0.4 Å off the site. At a charge of 0, with one unpaired electron and 54% of the atoms' spin on one Au, it has 3 I at 2.56 to 3.10 Å and 2 O at 2.97 to 3.01 Å, where O had 3 I at 1.81 to 2.86 Å and 2 O at 2.75 to 3.14 Å, and lies 0.4 Å off the site. At a charge of −2, with one unpaired electron and 54% of the atoms' spin on one Au, it has 3 I at 2.78 to 3.12 Å, 5 O at 2.78 to 3.38 Å and 2 Au at 3.27 to 3.33 Å, where O had 3 I at 1.81 to 2.86 Å, 3 O at 2.75 to 3.21 Å and 1 Au at 3.28 Å, and lies 0.9 Å off the site.", "Formation energy, not settled: 1.52 eV with the Fermi level in mid-gap (−0.27 eV at the valence-band top and 1.68 eV at the conduction-band bottom), with chemical potentials, counted from the elements at 0 K, of −1.20 eV for Cl and 0.00 eV for O, in equilibrium with Cl₂ gas at 1000 K and 1 bar, solid Au₂O₃ from the Materials Project and solid NaIO₃ from the Materials Project. By these energies the crystal can't form from I₂ and O₂ at 1000 K and 1 bar (−1.06 eV for I and −1.10 eV for O), so the growth that needs the least of those gases is taken, whether or not it is the best. Where the energy is below zero, the defect would form until it had moved the Fermi level.", "At a charge of 0 the defect can capture a hole from the valence-band top, which frees 2.56 eV. Its luminescence isn't settled, since its levels aren't, so these numbers are only for information. The atoms then move, by 4.0 amu^½ Å in mass-weighted distance, and give 0.95 eV to phonons, so the emission peaks at 1.61 eV. Of that relaxation, 0.22 eV is the correction for the cell's size, mostly for the ions' polarisation beyond it. The motion and its forces are only those within the cell. By the forces that set off that motion, the phonons' mean energy is 63 meV, and so the Huang–Rhys factor is 15. That makes the band 0.57 eV wide at half its height in the cold, and 0.63 eV at 300 K. The two states' parabolas cross 0.69 eV up, which is the classical barrier to capture without light. Any error in HSE06's gap passes into these energies.", "At a charge of −3 at least one starting structure didn't settle, or rearranged the whole cell, and is left out.", "The remaining notes are on the crystal's structure and ground state.", "The crystal lies 7 meV per atom above another structure of this formula, a measured one (COD 4336341) in space group P2_1/c."], "on_the_method": {"known_error": "Twenty donors' levels were 0.15 eV from measured ones on average, but the seven deeper than 0.1 eV were 0.4 off and the worst 1.4; formation energies were 0.5 eV off for Schottky and Frenkel pairs, nearly all in halides, and a like calculation of neutral oxygen vacancies was 0.8 eV off."}}, "run_times": {"this_property": ["Our DFT code, r²SCAN single point (18 atoms, 48 k-points): 43 s on 4 vCPUs (Intel Xeon).", "Our DFT code, HSE06 single point with band energies (18 atoms, 48 k-points, bands at 5 k-points): 3.5 min on 16 vCPUs (AMD EPYC).", "Our DFT code, r²SCAN single point with band energies (18 atoms, 72 k-points, bands at 4 k-points): 12 s on 16 vCPUs (AMD EPYC).", "Our DFT code, r²SCAN DFPT Γ-point phonons, permittivity and Born charges with their ground state (18 atoms, 60 k-points, further k-points of its own for the field's response): 1.8 min on 16 vCPUs (AMD EPYC).", "pydefect, finite-size charge corrections, 24 runs: 2 to 4 s each on 4 vCPUs (AMD EPYC), summing to 72 s.", "Its runs, timed or not, include those on the perfect crystal, and any on an element, but not those behind its hull of competing phases."]}}